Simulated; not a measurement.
{"formula": "CsK2I3", "space_group": "Immm", "property": "relaxed structure and formation energy", "method": {"name": "r²SCAN+rVV10", "program": "our DFT code"}, "notes": ["A learned potential took the relaxation's first steps, and DFT finished it. No distortion of lower symmetry was looked for, except any that an order of spins or orbitals brings, so the crystal may be unstable against one.", "The values with spin–orbit coupling rest on a further run, with no atom moved. All the others leave it out. In our tests on six compounds, our DFT code and VASP differed by 0.01 eV per atom on average in the coupling's effect on the formation energy.", "The hull is built from a list of measured and predicted phases of these elements, in the same method. Most of those were relaxed by a learned potential and then loosely by DFT, which in a few left the potential's cell as it was.", "A label such as I1 counts that element's sites, in the structure's order.", "The formation energy is relative to bcc Cs, bcc K and solid I₂.", "The gap of a halide in r²SCAN+rVV10 is typically 25 to 35% too narrow, by our tests.", "With spin–orbit coupling a gap in r²SCAN+rVV10 is usually too narrow, so it needn't be nearer the real one than the gap without."], "values": {"formation_energy_eV_per_atom": -1.7, "energy_above_hull_meV_per_atom": 30, "cohesive_energy_eV_per_atom": 2.86, "band_gap_eV": 4.41, "gap_is_direct": true, "least_direct_gap_eV": 4.41, "density_g_per_cm3": 3.44, "volume_Å3_per_atom": 47.68, "magnetic_order": "none", "formation_energy_with_spin_orbit_eV_per_atom": -1.686, "band_gap_with_spin_orbit_eV": 4.11, "least_direct_gap_with_spin_orbit_eV": 4.11, "dimensions_of_bonding": 3, "is_polar": false, "nearest_neighbours_Å": {"K–I": 3.48, "Cs–I": 3.66}, "neighbours": {"Cs": "6 I (2 at 3.66 and 4 at 3.78 Å) [CsI₆ octahedron, angles 84 to 96°]", "K": "6 I (2 at 3.48, 2 at 3.58 and 2 at 3.67 Å) [KI₆ octahedron, angles 87 to 94°]", "I1": "4 K at 3.58 Å and 2 Cs at 3.66 Å", "I2": "4 K (2 at 3.48 and 2 at 3.67 Å) and 2 Cs at 3.78 Å"}, "lowest_mixture_of_other_formulas": [{"formula": "KI", "space_group": "Fm-3m", "share_of_atoms": 0.667, "formation_energy_eV_per_atom": -1.693, "structure_is_from": "the Materials Project"}, {"formula": "CsI", "space_group": "Pm-3m", "share_of_atoms": 0.333, "formation_energy_eV_per_atom": -1.802, "structure_is_from": "the Materials Project"}], "energy_above_that_mixture_meV_per_atom": 30}, "structure": {"cell": {"a": 5.073, "b": 7.312, "c": 15.422}, "sites": [["Cs", "2a", 0, 0, 0], ["K", "4i", 0, 0, 0.3359], ["I", "2d", 0.5, 0, 0.5], ["I", "4j", 0.5, 0, 0.1815]], "relaxed_in": "r²SCAN+rVV10", "before_relaxation": {"source": "a calculated one from the Alexandria database", "space_group": "Immm", "cell": {"a": 5.185, "b": 7.468, "c": 15.747}, "sites": [["Cs", "2a", 0, 0, 0], ["K", "4i", 0, 0, 0.3351], ["I", "2d", 0.5, 0, 0.5], ["I", "4j", 0.5, 0, 0.1804]]}}, "notes_on_the_results": {"notes": ["Another structure of this formula, one from OQMD in space group P-3m1, lies 10 meV per atom below the crystal. That structure has a formation energy of −1.710 eV per atom and 47.7 Å³ per atom, and is listed with 6 atoms in its primitive cell. On its own mesh of k-points, that structure's gap is 4.4 eV in r²SCAN+rVV10.", "No moments survive from a start with parallel spins.", "The band gap is direct, at Γ."], "on_the_method": {"known_error": "On compounds with a large volume per atom in our tests, it missed measured formation enthalpies by 0.06 eV per atom and volumes by 1.7% on average. Its competing phases and elements may have used any of our builds. Put on one zero, their energies agreed within 0.13 meV per atom in nine of ten, but about one magnetic run in fifty ended in another state."}}, "run_times": {"relaxation_and_ground_state": ["The learned potential PET-MAD, first guess at the structure, which DFT may not use (6 atoms): 9 s on 4 vCPUs (AMD EPYC).", "Our DFT code, r²SCAN+rVV10 single point, 2 runs (6 atoms): 8 s (24 k-points) and 12 s (45 k-points, spin-polarised) on 4 vCPUs (Intel Xeon).", "Our DFT code, r²SCAN+rVV10 relaxation (6 atoms, 45 k-points, 6 steps): 15 s on 4 vCPUs (Intel Xeon).", "Our DFT code, r²SCAN+rVV10 relaxation (6 atoms, 135 k-points, 3 steps): 13 s on 16 vCPUs (Intel Xeon).", "Our DFT code, r²SCAN+rVV10 single point with band energies, 2 runs (6 atoms, 48 k-points): 10 s (bands at 4 k-points) and 15 s (bands at 42 k-points) on 4 vCPUs (Intel Xeon).", "Our DFT code, r²SCAN+rVV10+SOC single point with band energies (6 atoms, 24 k-points, bands at 8 k-points): 18 s on 4 vCPUs (Intel Xeon).", "Our DFT code, r²SCAN+rVV10+SOC single point with band energies (6 atoms, 24 k-points, with a search for the band edges over many further k-points): 9 s on 16 vCPUs (Intel Xeon).", "Together these used 12 vCPU-minutes."]}}